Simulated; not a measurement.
{"formula": "Hf2TiSe4", "space_group": "C2/m", "property": "magnetic ground state among collinear orders", "method": {"name": "r²SCAN", "program": "dft", "known_error": "On metals with no moment on V to Ni or in an f shell in our tests, it told rightly whether a magnet has a net moment or is an antiferromagnet in 4 of 7, gave moments to 7 of 18 that have no magnetic order, and made weak magnets' moments several times too large. Its competing phases and elements may have used any of our builds. Put on one zero, their energies agreed within 0.13 meV per atom in nine of ten, but about one magnetic run in fifty ended in another state."}, "notes": ["The moments are spins alone, and a site's is that within a sphere whose radius is about 0.4 of its atom's shortest bond.", "The values with spin–orbit coupling rest on a further run, with no atom moved and the spins started along c. All the others leave it out.", "Without a U, r²SCAN can turn an insulating sulfide or selenide with moments into a metal, as r²SCAN did GaV₄S₈ in our tests, though most such metals had no gap in HSE06 either.", "r²SCAN can give a metal moments that are too large, or that the real one lacks, and can choose the wrong order."], "caution": "Some of these results are doubtful; see the notes after them.", "structure": {"cell": {"a": 14.295, "b": 3.639, "c": 6.483, "beta": 116.48}, "sites": [["Hf", "4i", 0.2534, 0, 0.2751], ["Ti", "2a", 0, 0, 0], ["Se", "4i", 0.1152, 0, 0.4469], ["Se", "4i", 0.3727, 0, 0.0392]], "relaxed_in": "r²SCAN", "starting_structure": "a calculated one from the Alexandria database"}, "values": {"magnetic_order": "antiferromagnetic", "kind_of_order_is_decided_in_this_method": true, "net_moment_μB_per_formula_unit": 0.0, "site_moments_μB": {"Ti": [1.14, -1.14]}, "with_spin_orbit": {"sizes_of_spin_moments_μB": {"Ti": 1.15}}, "without_it_on_the_same_k_points": {"sizes_of_spin_moments_μB": {"Ti": 1.15}}, "list_of_orders": [{"order": "the ground state's order (spins opposed in none of the Ti–Ti pairs at 3.65 Å, all at 6.49 Å, none at 7.36 Å and all at 7.40 Å)", "energy_meV_per_magnetic_atom": -13.1}, {"order": "spins opposed in none of the Ti–Ti pairs at 3.65 Å, all at 6.49 Å, all at 7.36 Å and none at 7.40 Å", "energy_meV_per_magnetic_atom": -0.7}, {"order": "parallel spins", "energy_meV_per_magnetic_atom": 0}, {"order": "spins opposed in half of the Ti–Ti pairs at 3.65 Å, none at 6.49 Å, 3/4 at 7.36 Å and 3/4 at 7.40 Å", "energy_meV_per_magnetic_atom": 0.7}, {"order": "spins opposed in all of the Ti–Ti pairs at 3.65 Å, all at 6.49 Å, half at 7.36 Å and half at 7.40 Å", "energy_meV_per_magnetic_atom": 5.2}]}, "ground_state": {"method": "r²SCAN", "program": "dft", "energy_above_hull_meV_per_atom": 24}, "notes_on_the_results": {"notes": ["By their coarse meshes of k-points, the list's energies can be several meV off.", "Spins are parallel out to 3.64 Å, and opposed in all of the Ti–Ti pairs at 6.48 Å and in none at 7.28 Å. The spins form alternating (001) layers, 5.8 Å apart.", "This is the lowest state found from nine collinear starts. The list's distances and energies, per Ti, are from rougher runs with fewer k-points, on the structure relaxed from parallel spins. With the two compared states relaxed and with the full k-points, this state lies 14.8 meV per Ti below parallel spins. The list leaves out further states, from +3.2 up."]}}